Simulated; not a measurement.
{"formula": "La3Np2O10", "space_group": "P-1", "property": "Bader charges", "method": {"name": "r²SCAN+U (U = 1 eV on Np), with Bader's analysis of the density", "program": "our DFT code", "known_error": "In our tests on over 100 crystals, our DFT code's and VASP's mean charges of an element differed by 0.01 e in the median, and by about 0.3 e at most, in perchlorates, where our DFT code's match a calculation with all the electrons."}, "notes": ["Sites are numbered by element in the order of the structure's list, and are given only where an element's atoms differ by 0.05 e or more.", "A Bader charge is not an oxidation state: in a salt it's usually smaller, and in an alloy it also counts how the atoms share the space.", "Our own script averages the atoms' charges, and gives any maximum of the density on a bond between two like atoms of a non-metal or metalloid to those atoms.", "The values leave out spin–orbit coupling.", "The remaining notes are on the crystal's structure and ground state.", "The ground state's moments on neptunium are the spins alone, without the orbital moments that spin–orbit coupling brings. The real moments on neptunium, and their order, may be quite different, or they may vanish.", "With spin–orbit coupling a gap in r²SCAN+U is usually too narrow, so it needn't be nearer the real one than the gap without.", "r²SCAN+U can choose the wrong magnetic order, or give one to a crystal that really has none."], "caution": "The crystal's structure or ground state is in some doubt; see the notes after the results.", "structure": {"cell": {"a": 7.112, "b": 7.546, "c": 8.675, "alpha": 102.7, "beta": 97.4, "gamma": 105.74}, "sites": [["La", "1a", 0, 0, 0], ["La", "1c", 0, 0.5, 0], ["La", "2i", 0.1979, 0.3959, 0.3944], ["La", "2i", 0.3844, 0.7937, 0.7969], ["Np", "2i", 0.2117, 0.9053, 0.3926], ["Np", "2i", 0.3978, 0.2962, 0.7986], ["O", "2i", 0.0481, 0.2085, 0.8047], ["O", "2i", 0.047, 0.7243, 0.8432], ["O", "2i", 0.1409, 0.6981, 0.5249], ["O", "2i", 0.1625, 0.1374, 0.5253], ["O", "2i", 0.2696, 0.0993, 0.2509], ["O", "2i", 0.2641, 0.6692, 0.2511], ["O", "2i", 0.3453, 0.5418, 0.9534], ["O", "2i", 0.3623, 0.109, 0.9412], ["O", "2i", 0.4404, 0.0301, 0.634], ["O", "2i", 0.4451, 0.4922, 0.6602]], "relaxed_in": "r²SCAN+U (U = 1 eV on Np)", "starting_structure": "a guess, made by putting other elements into another crystal's structure, and relaxing or resizing it with learned potentials"}, "values": {"mean_charges_e": {"La": 2.17, "Np": 2.79, "O": -1.21}, "charges_of_unlike_sites_e": {"Np1": 2.84, "Np2": 2.73, "O1": -1.21, "O2": -1.37, "O3": -1.22, "O4": -1.09, "O5": -1.2, "O6": -1.16, "O7": -1.23, "O8": -1.21, "O9": -1.17, "O10": -1.23}, "mean_basin_volumes_Å3": {"La": 17.8, "Np": 14.4, "O": 13.2}}, "ground_state": {"method": "r²SCAN+U", "program": "our DFT code", "energy_above_hull_meV_per_atom": 15, "magnetic_order": "ferromagnetic", "kind_of_order_is_decided_in_this_method": false}, "notes_on_the_results": {"notes": ["The remaining notes are on the crystal's structure and ground state.", "The magnetic order is undecided, since the lowest states are too close to rank with confidence.", "The gap depends on the order: in r²SCAN+U and on the same k-points, another state, with opposed spins and no net moment, has a gap that is 0.14 eV wider."]}, "run_times": {"this_property": ["Our DFT code, r²SCAN+U single point with Bader charges (30 atoms, 120 k-points, spin-polarised): 4.0 min on 16 vCPUs (Intel Xeon)."]}}